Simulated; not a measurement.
{"formula": "MoNiIr", "space_group": "Imm2", "property": "Bader charges", "method": {"name": "r²SCAN, with Bader's analysis of the density", "program": "our DFT code", "known_error": "In our tests on over 100 crystals, our DFT code's and VASP's mean charges of an element differed by 0.01 e in the median, and by about 0.3 e at most, in perchlorates, where our DFT code's match a calculation with all the electrons."}, "notes": ["A Bader charge is not an oxidation state: in a salt it's usually smaller, and in an alloy it also counts how the atoms share the space.", "Our own script averages the atoms' charges, and gives any maximum of the density on a bond between two like atoms of a non-metal or metalloid to those atoms.", "Electrons between the atoms, as in an electride, count as an atom's unless the density has a maximum there.", "The values leave out spin–orbit coupling."], "structure": {"cell": {"a": 2.708, "b": 3.738, "c": 7.957}, "sites": [["Mo", "2a", 0, 0, 0], ["Ni", "2a", 0, 0, 0.3339], ["Ir", "2a", 0, 0, 0.6701]], "relaxed_in": "r²SCAN", "starting_structure": "a calculated one from the Alexandria database"}, "values": {"mean_charges_e": {"Mo": 0.88, "Ni": -0.08, "Ir": -0.8}, "mean_basin_volumes_Å3": {"Mo": 12.6, "Ni": 10.9, "Ir": 16.7}}, "ground_state": {"method": "r²SCAN", "program": "our DFT code", "energy_above_hull_meV_per_atom": 37, "magnetic_order": "none"}, "run_times": {"this_property": ["Our DFT code, r²SCAN single point with Bader charges (3 atoms, 5,184 k-points): 27 s on 4 vCPUs (AMD EPYC)."]}}